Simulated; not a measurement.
{"formula": "Hf3NbIn2", "space_group": "Cmmm", "property": "Bader charges", "method": {"name": "r²SCAN, with Bader's analysis of the density", "program": "our DFT code", "known_error": "In our tests on over 100 crystals, our DFT code's and VASP's mean charges of an element differed by 0.01 e in the median, and by about 0.3 e at most, in perchlorates, where our DFT code's match a calculation with all the electrons."}, "notes": ["A Bader charge is not an oxidation state: in a salt it's usually smaller, and in an alloy it also counts how the atoms share the space.", "Our own script averages the atoms' charges, and gives any maximum of the density on a bond between two like atoms of a non-metal or metalloid to those atoms.", "Electrons between the atoms, as in an electride, count as an atom's unless the density has a maximum there.", "The values leave out spin–orbit coupling."], "values": {"mean_charges_e": {"Hf": 0.86, "Nb": -0.39, "In": -1.09}, "mean_basin_volumes_Å3": {"Hf": 18.0, "Nb": 21.7, "In": 24.9}}, "structure": {"cell": {"a": 4.571, "b": 14.169, "c": 3.872}, "sites": [["Hf", "2a", 0, 0, 0], ["Hf", "4i", 0, 0.3356, 0], ["Nb", "2c", 0.5, 0, 0.5], ["In", "4j", 0, 0.1599, 0.5]], "relaxed_in": "r²SCAN", "starting_structure": "a calculated one from the Alexandria database"}, "ground_state": {"method": "r²SCAN", "program": "our DFT code", "energy_above_hull_meV_per_atom": 0, "magnetic_order": "none"}, "run_times": {"this_property": ["Our DFT code, r²SCAN single point with Bader charges (6 atoms, 756 k-points): 41 s on 4 vCPUs (AMD EPYC)."]}}